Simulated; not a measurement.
{"formula": "KNa3FeH6", "space_group": "R-3m", "property": "spin–orbit splittings at the band edges", "method": {"name": "r²SCAN with spin–orbit coupling", "program": "dft", "known_error": "In our tests on 11 semiconductors with no atom heavier than tellurium, r²SCAN's split-off energies were typically 5% under the measured ones (in Carrier and Wei, arXiv:cond-mat/0403409), while its gaps are usually too narrow, and its spin splittings have had only one test against measurement (Sakano et al., arXiv:1205.3005)."}, "notes": ["The bands, and so the gap, were made self-consistent with spin–orbit coupling, with no atom moved.", "The crystal has an inversion, which with time reversal keeps every level twofold, so no band's spins are split.", "Coordinates of k are in the reciprocal axes of the conventional cell.", "The remaining notes are on the crystal's structure and ground state.", "The gap in r²SCAN is typically 20 to 30% too narrow, by our tests.", "r²SCAN puts the magnetic metals Cr, Fe and Co too low in energy beside many of their compounds, so this crystal's energy above the hull may be too high."], "values": {"r²SCAN_gap_without_the_coupling_eV": 1.27, "r²SCAN_gap_with_the_coupling_eV": 1.25, "valence_top_at": "zone-boundary point k = (0, 1, 0.5)", "conduction_bottom_at": "Γ", "valence_spin_splitting_meV": 0, "valence_spin_splitting_coefficient_α_eV_Å": 0, "conduction_spin_splitting_meV": 0, "conduction_spin_splitting_coefficient_α_eV_Å": 0}, "structure": {"cell": {"a": 8.938, "c": 6.77}, "sites": [["K", "3a", 0, 0, 0], ["Na", "9e", 0.5, 0, 0], ["Fe", "3b", 0, 0, 0.5], ["H", "18h", 0.0875, 0.9125, 0.6401]], "relaxed_in": "r²SCAN", "starting_structure": "a calculated one, made by putting other elements into a structure from the Materials Project or the Crystallography Open Database and relaxing it with the learned potential PET-OMat"}, "ground_state": {"method": "r²SCAN", "program": "dft", "energy_above_hull_meV_per_atom": 38, "magnetic_order": "none"}, "notes_on_the_results": {"notes": ["Without the coupling, the valence edge at the zone-boundary point k = (0.5, 0, 0.5) has three levels within 251 meV. With it, the second pair of levels there lies 140 meV lower than the first, and the third 265 meV lower. The closest fit to one threefold level has a split-off energy of 73 meV. That doesn't count as a value, since unrelated levels can fit an energy so far under their spread by chance.", "Without the coupling, the conduction edge isn't a threefold level that lies clear of the other bands, so it gets no split-off energy."]}, "run_times": {"this_property": ["r²SCAN+SOC single point with band energies (11 atoms, 4×4×4 k-mesh, with a search for the band edges over many further k-points): 8 s on 16 vCPUs (Intel Xeon)."]}}